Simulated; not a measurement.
{"formula": "Ca2Ga2Se2S3", "space_group": "P-3m1", "property": "Seebeck coefficient against doping and temperature", "of": {"carriers": "holes"}, "method": {"name": "Boltzmann equation at a constant relaxation time, on HSE06's bands with spin–orbit coupling, as our own script fitted them to its levels and r²SCAN's", "program": "The DFT code and BoltzTraP2 26.3.1", "known_error": "In our only tests with gaps over 1 eV in r²SCAN, on three oxides and TiCoSb, whose gaps reach 2.2 eV, it fell short of all 14 measured coefficients, typically by a third. Our checks add no k-points between the lines that a note describes, so a value can occasionally be off by several times what they show, above all where many bands cross near an edge, as in a supercell."}, "notes": ["Each mass is that of one parabolic band with as many holes and the same conductivity or Seebeck coefficient.", "While one sign of carrier conducts, the coefficient depends on how the relaxation time changes with energy, and not on its length. The second set of values has scattering in proportion to the density of states, which in doped crystals missed measurements by more, nearly always falling short, and sometimes had the wrong sign.", "The highest power factor is sought among the dopings of 10¹⁷ to 10²¹ per cm³ that give the coefficient the carriers' own sign, and leave the Fermi level within 0.5 eV of the gap.", "Doping only moves the Fermi level in the static crystal's bands, which is crude at 10²¹ per cm³. Phonon drag and polarons are left out, and whether the crystal can be so doped or so heated isn't calculated.", "The remaining notes are on the crystal's structure and ground state.", "The gap in r²SCAN+rVV10 is typically 20 to 30% too narrow, by our tests."], "caution": "Some of these results are doubtful; see the notes after them.", "values": {"net_doping_per_cm3": [1e+18, 1e+19, 1e+20, 1e+21], "seebeck_coefficient_microvolt_per_K": {"300 K": [517, 322, 154, 36], "600 K": [624, 426, 237, 68], "900 K": [674, 476, 280, 101]}, "seebeck_coefficient_with_scattering_by_density_of_states_microvolt_per_K": {"300 K": [465, 270, 105, 27], "600 K": [574, 377, 195, 45], "900 K": [630, 432, 240, 60]}, "seebeck_coefficient_by_axis_microvolt_per_K": {"a": {"300 K": [517, 322, 154, 35], "600 K": [623, 426, 236, 66], "900 K": [672, 474, 278, 97]}, "c": {"300 K": [null, null, null, 94], "600 K": [null, null, null, 170], "900 K": [835, 637, 439, 233]}}, "conductivity_over_relaxation_time_1e18_per_ohm_m_s": {"300 K": [0.021, 0.21, 1.8, 18], "600 K": [0.019, 0.19, 1.8, 17], "900 K": [0.018, 0.18, 1.8, 16]}, "conductivity_over_relaxation_time_by_axis_1e18_per_ohm_m_s": {"a": {"300 K": [0.032, 0.31, 2.8, 26], "600 K": [0.028, 0.28, 2.7, 25], "900 K": [0.026, 0.26, 2.6, 23]}, "c": {"300 K": [null, null, null, 0.87], "600 K": [null, null, null, 1.1], "900 K": [0.00067, 0.0067, 0.073, 1.5]}}, "undoped_seebeck_coefficient_microvolt_per_K": {"900 K": -806}, "undoped_seebeck_coefficient_with_scattering_by_density_of_states_microvolt_per_K": {"900 K": -1045}, "undoped_seebeck_coefficient_by_axis_microvolt_per_K": {"a": {"900 K": -798}, "c": {"900 K": -965}}, "undoped_conductivity_over_relaxation_time_1e18_per_ohm_m_s": {"900 K": 6e-05}, "undoped_conductivity_over_relaxation_time_by_axis_1e18_per_ohm_m_s": {"a": {"900 K": 8.5e-05}, "c": {"900 K": 8.8e-06}}, "undoped_carriers_of_each_sign_per_cm3": {"900 K": 420000000000000.0}, "fermi_level_below_the_valence_band_top_eV": {"300 K": [-0.1, -0.03, 0.04, 0.25], "600 K": [-0.25, -0.13, 0.0, 0.24], "900 K": [-0.42, -0.24, -0.05, 0.23]}, "conductivity_mass_in_electron_masses": {"300 K": [1.3, 1.3, 1.5, 1.6], "600 K": [1.5, 1.5, 1.5, 1.6], "900 K": [1.6, 1.6, 1.6, 1.8]}, "seebeck_mass_in_electron_masses": {"300 K": [1.2, 1.2, 1.4, 1.2], "600 K": [1.4, 1.4, 1.4, 1.2], "900 K": [1.3, 1.3, 1.3, 1.2]}, "highest_power_factor_over_relaxation_time_1e10_W_per_m_K2_s": {"300 K": 5.3, "600 K": 13, "900 K": 19}, "doping_at_that_power_factor_per_cm3": {"300 K": 3e+20, "600 K": 3e+20, "900 K": 4e+20}, "seebeck_coefficient_at_that_power_factor_microvolt_per_K": {"300 K": 104, "600 K": 149, "900 K": 162}, "gap_of_these_bands_eV": 1.84}, "structure": {"cell": {"a": 3.933, "c": 16.138}, "sites": [["Ca", "2d", "1/3", "2/3", 0.1033], ["Ga", "2d", "1/3", "2/3", 0.6662], ["Se", "2d", "1/3", "2/3", 0.3991], ["S", "1a", 0, 0, 0], ["S", "2d", "1/3", "2/3", 0.8012]], "relaxed_in": "r²SCAN+rVV10", "starting_structure": "a calculated one, made by putting other elements into a structure from the Materials Project or the Crystallography Open Database and relaxing it with the learned potential PET-OMat"}, "ground_state": {"method": "r²SCAN+rVV10", "program": "dft", "energy_above_hull_meV_per_atom": 35, "magnetic_order": "none"}, "notes_on_the_results": {"notes": ["The bands are r²SCAN's, corrected by a fit to HSE06's own levels at 35 k-points. Near the edges the fit misses a point that is left out of it by about 1 meV, on average.", "The bands have a gap of 1.84 eV, against a gap of 1.30 eV in r²SCAN with spin–orbit coupling.", "The sums count the calculated bands' states within 1.2 eV of the band edges, with BoltzTraP2's limit on the Fermi function's argument (fd._FD_XMAX) set to 60. For the second set, our script finds the mean squared velocity at each energy in bins of 0.005 meV, on up to eight randomly shifted k-meshes.", "BoltzTraP2 interpolated the bands from 488 k-points that symmetry leaves distinct, and misses further points near the edges by about 1 meV. The crystal's lattice planes lie up to 16.1 Å apart, so each k-point near a band edge was put on a line of 16 across the zone, at right angles to those planes. As a check, the sums were repeated with lines of half as many, and with a Fourier series that is smoother from one line to the next, each time with other random shifts. That changes the given tables of Seebeck coefficients and conductivities by 2% or less, with a coefficient's size taken as at least 86 μV/K and at most 500. The values along an axis are null wherever it conducts under 2% as well as the best, since the fit's errors of a few meV can exceed the bands' own dispersion along it.", "The undoped values hang on the gap, and the coefficient above all on the assumption that electrons and holes have the same relaxation time. At 900 K they hold only for a perfect crystal, since a real one's defects can outnumber so few carriers. At 300 and 600 K so few carriers cross the gap that they aren't given.", "The values without an axis are for grains of all orientations side by side. It can conduct under 5% as well along c as it does at best, so the coefficient there is of little use."]}, "run_times": {"this_property": ["r²SCAN single point, 2 runs (9 atoms): 5 s (225 k-points) and 7 s (72 k-points) on 4 vCPUs.", "r²SCAN single point with band energies, 2 runs (9 atoms, 72 k-points): 4 s (bands at 3 k-points) and 9 s (bands at 55 k-points) on 4 vCPUs (AMD EPYC 9R45).", "r²SCAN+SOC single point with band energies, 4 runs (9 atoms, 72 k-points): from 6 s (bands at 9 k-points) to 9 s (bands at 21 k-points) on 16 vCPUs (AMD EPYC), summing to 33 s.", "r²SCAN+SOC single point with band energies, 2 runs (9 atoms, 72 k-points): 19 s (bands at 3 k-points) and 32 s (bands at 5 k-points) on 4 vCPUs.", "Gaussian-process model of a hybrid's correction to the bands, 3 runs: 1 s each on 4 vCPUs (AMD EPYC), summing to 3 s.", "HSE06+SOC single point with band energies, 2 runs (9 atoms, 25 k-points, light settings): 61 s (bands at 12 k-points) and 2.8 min (bands at 18 k-points) on 16 vCPUs.", "r²SCAN+SOC single point with band energies, 3 runs (9 atoms, 72 k-points): from 52 s to 79 s (both of those: bands at 141 k-points) on 16 vCPUs (Intel Xeon), summing to 3.1 min.", "BoltzTraP2, band interpolation and Boltzmann transport, 3 runs (9 atoms, 10 bands): from 19 s (252 irreducible k-points) to 27 s (488 irreducible k-points) on 4 vCPUs (AMD EPYC), summing to 70 s.", "Together these used 2.1 vCPU-hours."]}}